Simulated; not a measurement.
{"series": "The ions of Hf(iPr)X3, in the gas", "what_changes": "the ligand X", "about": "These values are gathered from the members' own records, and the series may have further members that aren't given here. A pair of members is compared in the methods that have both. The methods disagree on it if two put it in opposite orders, each by more than any stated margin, and it's otherwise too close to tell if one is within that margin. Signs are counted likewise. A percentage is null where the mean size is within the margin. Agreement between methods doesn't show that they're right.", "quantities": [{"quantity": "the vertical ionisation energy, in eV", "methods_and_checks": ["Single points in PySCF, in a triple-zeta basis with diffuse functions (quadruple zeta for CCSD(T)), on ωB97X-D3(BJ) structures, with a shared spin–orbit shift and, unless the value is vertical, zero-point energy. A member may never have been made. The check that follows covers only the members that are marked as within it. On 24 measured vertical ionisation energies of transition metals' compounds (d⁰ and d¹⁰ halides and oxides, metallocenes and two carbonyls), ωB97M-V is off by a mean of 0.22 eV (2.3%), which passes the limit of 5% that was set beforehand, as do its trends."], "members": [{"member": "Hf(iPr)Cl3 (X = Cl)", "ωB97M-V": 9.4, "PBE0-D3(BJ)": 9.23, "r²SCAN-D4": 9.09, "B2GP-PLYP-D3(BJ)": 9.35, "CCSD(T)": 9.44}, {"member": "Hf(iPr)(NMe2)3 (X = NMe2, dimethylamido)", "ωB97M-V": 7.73, "PBE0-D3(BJ)": 7.2, "r²SCAN-D4": 6.85, "B2GP-PLYP-D3(BJ)": 7.57}, {"member": "Hf(iPr)(OMe)3 (X = OMe, methoxo)", "ωB97M-V": 8.15, "PBE0-D3(BJ)": 7.96, "r²SCAN-D4": 7.77, "B2GP-PLYP-D3(BJ)": 8.04}], "agreement": {"margin": 0.05, "all methods": {"on_each_member's_sign": {"agree": 3, "disagree": 0}, "on_each_pair's_order": {"agree": 3, "disagree": 0}}, "PBE0-D3(BJ) against ωB97M-V": {"on_each_member's_sign": {"agree": 3, "disagree": 0}, "on_each_pair's_order": {"agree": 3, "disagree": 0}, "mean_difference": -0.297, "mean_absolute_difference_as_percent_of_the_mean_size": 3.5, "mean_absolute_difference_in_changes_between_members_as_percent_of_their_mean_size": 21.6}, "r²SCAN-D4 against ωB97M-V": {"on_each_member's_sign": {"agree": 3, "disagree": 0}, "on_each_pair's_order": {"agree": 3, "disagree": 0}, "mean_difference": -0.523, "mean_absolute_difference_as_percent_of_the_mean_size": 6.2, "mean_absolute_difference_in_changes_between_members_as_percent_of_their_mean_size": 34.1}, "B2GP-PLYP-D3(BJ) against ωB97M-V": {"on_each_member's_sign": {"agree": 3, "disagree": 0}, "on_each_pair's_order": {"agree": 3, "disagree": 0}, "mean_difference": -0.107, "mean_absolute_difference_as_percent_of_the_mean_size": 1.3, "mean_absolute_difference_in_changes_between_members_as_percent_of_their_mean_size": 6.6}}}, {"quantity": "the adiabatic ionisation energy, in eV", "methods_and_checks": ["Single points in PySCF, in a triple-zeta basis with diffuse functions (quadruple zeta for CCSD(T)), on ωB97X-D3(BJ) structures, with a shared spin–orbit shift and, unless the value is vertical, zero-point energy. A member may never have been made. Each ion has the lowest form that any start reached. Other isomers weren't searched for, and may lie lower. The check that follows covers only the members that are marked as within it. On 23 measured adiabatic ionisation energies of transition metals' compounds (small oxides, carbonyls, Cp compounds and three monofluorides), ωB97M-V is off by a mean of 0.22 eV (2.9%), which passes the limit of 5% that was set beforehand, as do its trends."], "members": [{"member": "Hf(iPr)Cl3 (X = Cl)", "ωB97M-V": 8.58, "PBE0-D3(BJ)": 8.42, "r²SCAN-D4": 8.3, "B2GP-PLYP-D3(BJ)": 8.55, "CCSD(T)": 8.66}, {"member": "Hf(iPr)(NMe2)3 (X = NMe2, dimethylamido)", "ωB97M-V": 6.95, "PBE0-D3(BJ)": 6.76, "r²SCAN-D4": 6.61, "B2GP-PLYP-D3(BJ)": 6.84}, {"member": "Hf(iPr)(OMe)3 (X = OMe, methoxo)", "ωB97M-V": 7.3, "PBE0-D3(BJ)": 7.15, "r²SCAN-D4": 7.0, "B2GP-PLYP-D3(BJ)": 7.21}], "agreement": {"margin": 0.05, "all methods": {"on_each_member's_sign": {"agree": 3, "disagree": 0}, "on_each_pair's_order": {"agree": 3, "disagree": 0}}, "PBE0-D3(BJ) against ωB97M-V": {"on_each_member's_sign": {"agree": 3, "disagree": 0}, "on_each_pair's_order": {"agree": 3, "disagree": 0}, "mean_difference": -0.167, "mean_absolute_difference_as_percent_of_the_mean_size": 2.2, "mean_absolute_difference_in_changes_between_members_as_percent_of_their_mean_size": 2.5}, "r²SCAN-D4 against ωB97M-V": {"on_each_member's_sign": {"agree": 3, "disagree": 0}, "on_each_pair's_order": {"agree": 3, "disagree": 0}, "mean_difference": -0.307, "mean_absolute_difference_as_percent_of_the_mean_size": 4.0, "mean_absolute_difference_in_changes_between_members_as_percent_of_their_mean_size": 3.7}, "B2GP-PLYP-D3(BJ) against ωB97M-V": {"on_each_member's_sign": {"agree": 3, "disagree": 0}, "on_each_pair's_order": {"agree": 3, "disagree": 0}, "mean_difference": -0.0767, "mean_absolute_difference_as_percent_of_the_mean_size": 1.0, "mean_absolute_difference_in_changes_between_members_as_percent_of_their_mean_size": 4.9}}}, {"quantity": "the adiabatic electron affinity, in eV", "methods_and_checks": ["Single points in PySCF, in a triple-zeta basis with diffuse functions (quadruple zeta for CCSD(T)), on ωB97X-D3(BJ) structures, with a shared spin–orbit shift and, unless the value is vertical, zero-point energy. A member may never have been made. Each ion has the lowest form that any start reached. Other isomers weren't searched for, and may lie lower. The check that follows covers only the members that are marked as within it. On 36 measured adiabatic electron affinities of transition metals' compounds (mostly oxides and carbonyls, with only two halides), ωB97M-V is off by a mean of 0.20 eV (9.8%), which passes the limit of 12% that was set beforehand, as do its trends."], "members": [{"member": "Hf(iPr)Cl3 (X = Cl)", "ωB97M-V": 0.78, "PBE0-D3(BJ)": 0.74, "r²SCAN-D4": 0.75, "B2GP-PLYP-D3(BJ)": 0.68, "CCSD(T)": 0.77}, {"member": "Hf(iPr)(NMe2)3 (X = NMe2, dimethylamido)", "note": "In ωB97M-V the anion lies above the neutral and a free electron, so it's at best metastable.", "ωB97M-V": -0.69, "PBE0-D3(BJ)": -0.56, "r²SCAN-D4": -0.48, "B2GP-PLYP-D3(BJ)": -0.7}, {"member": "Hf(iPr)(OMe)3 (X = OMe, methoxo)", "note": "No form of Hf(iPr)(OMe)3⁻ was found that holds its electron and lies less than 1 eV above Hf(iPr)(OMe)3, in ωB97X-D3(BJ) and without zero-point energy."}], "agreement": {"margin": 0.05, "all methods": {"on_each_member's_sign": {"agree": 2, "disagree": 0}, "on_each_pair's_order": {"agree": 1, "disagree": 0}}, "PBE0-D3(BJ) against ωB97M-V": {"on_each_member's_sign": {"agree": 2, "disagree": 0}, "on_each_pair's_order": {"agree": 1, "disagree": 0}, "mean_difference": 0.045, "mean_absolute_difference_as_percent_of_the_mean_size": 11.6, "mean_absolute_difference_in_changes_between_members_as_percent_of_their_mean_size": 11.6}, "r²SCAN-D4 against ωB97M-V": {"on_each_member's_sign": {"agree": 2, "disagree": 0}, "on_each_pair's_order": {"agree": 1, "disagree": 0}, "mean_difference": 0.09, "mean_absolute_difference_as_percent_of_the_mean_size": 16.3, "mean_absolute_difference_in_changes_between_members_as_percent_of_their_mean_size": 16.3}, "B2GP-PLYP-D3(BJ) against ωB97M-V": {"on_each_member's_sign": {"agree": 2, "disagree": 0}, "on_each_pair's_order": {"agree": 1, "disagree": 0}, "mean_difference": -0.055, "mean_absolute_difference_as_percent_of_the_mean_size": 7.5, "mean_absolute_difference_in_changes_between_members_as_percent_of_their_mean_size": 6.1}}}, {"quantity": "the peak of the total cross section for ionisation by electrons, in Å²", "methods_and_checks": ["The binary-encounter-Bethe (BEB) model, on PySCF's Hartree–Fock orbitals with its threshold moved to DFT's ionisation energy, or on G₀W₀'s levels from ωB97X-D3(BJ). Both have core potentials beyond Ne. On 1 measured peak cross section of a transition metal's compound, BEB on Hartree–Fock's levels is off by 0.30 Å² (2.0%), but that is too few to judge."], "members": [{"member": "Hf(iPr)Cl3 (X = Cl)", "BEB on Hartree–Fock's levels": 20.5, "BEB on G₀W₀'s levels": 23.2}, {"member": "Hf(iPr)(NMe2)3 (X = NMe2, dimethylamido)", "BEB on Hartree–Fock's levels": 35.7, "BEB on G₀W₀'s levels": 41.3}, {"member": "Hf(iPr)(OMe)3 (X = OMe, methoxo)", "BEB on Hartree–Fock's levels": 25.1, "BEB on G₀W₀'s levels": 29.0}], "agreement": {"BEB on G₀W₀'s levels against BEB on Hartree–Fock's levels": {"on_each_member's_sign": {"agree": 3, "disagree": 0}, "on_each_pair's_order": {"agree": 3, "disagree": 0}, "mean_difference": 4.07, "mean_absolute_difference_as_percent_of_the_mean_size": 15.0, "mean_absolute_difference_in_changes_between_members_as_percent_of_their_mean_size": 19.1}}}, {"quantity": "the mean static electronic polarisability, in Å³", "methods_and_checks": ["ωB97M-V without its VV10 term, in PySCF, with all electrons in x2c-TZVPPall and diffuse functions. The polarisability is the electronic part alone, from the dipole in small static fields. The check that follows covers only the members that are marked as within it. On 16 measured polarisabilities (of hydrides, halides, three metallocenes and OsO4), ωB97M-V is off by a mean of 0.31 Å³ (3.6%), which passes the limit of 6% that was set beforehand, as do its trends."], "members": [{"member": "Hf(iPr)Cl3 (X = Cl)", "ωB97M-V": 17.7}, {"member": "Hf(iPr)(NMe2)3 (X = NMe2, dimethylamido)", "ωB97M-V": 27.7}, {"member": "Hf(iPr)(OMe)3 (X = OMe, methoxo)", "ωB97M-V": 19.9}]}]}